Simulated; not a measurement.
{"formula": "TlSbP2S6", "space_group": "P2_1", "property": "spin–orbit splittings at the band edges", "method": {"name": "r²SCAN with spin–orbit coupling", "program": "dft", "known_error": "In our tests on 11 semiconductors with no atom heavier than tellurium, r²SCAN's split-off energies were typically 5% under the measured ones (in Carrier and Wei, arXiv:cond-mat/0403409), while its gaps are usually too narrow, and its spin splittings have had only one test against measurement (Sakano et al., arXiv:1205.3005)."}, "notes": ["The bands, and so the gap, were made self-consistent with spin–orbit coupling, with no atom moved.", "Coordinates of k are in the reciprocal axes of the conventional cell.", "The remaining notes are on the crystal's structure and ground state.", "The gap in r²SCAN+rVV10 is typically 20 to 30% too narrow, by our tests."], "structure": {"cell": {"a": 6.592, "b": 7.667, "c": 9.597, "beta": 91.13}, "sites": [["Tl", "2a", 0.1898, 0, 0.006], ["Sb", "2a", 0.3159, 0.7119, 0.4834], ["P", "2a", 0.1939, 0.2917, 0.3259], ["P", "2a", 0.3002, 0.5106, 0.1916], ["S", "2a", 0.0707, 0.7062, 0.7529], ["S", "2a", 0.0897, 0.6964, 0.2291], ["S", "2a", 0.1683, 0.4069, 0.5206], ["S", "2a", 0.3309, 0.4247, 0.0003], ["S", "2a", 0.4123, 0.1014, 0.3245], ["S", "2a", 0.441, 0.0863, 0.6991]], "relaxed_in": "r²SCAN+rVV10", "starting_structure": "a calculated one from the Materials Project"}, "values": {"r²SCAN_gap_without_the_coupling_eV": 2.17, "r²SCAN_gap_with_the_coupling_eV": 2.08, "valence_top_at": "zone-boundary point k = (0.5, 0, 0)", "conduction_bottom_at": "near k = (0.35, 0, 0.48)", "valence_spin_splitting_meV": 0, "valence_spin_splitting_coefficient_α_eV_Å": 0.06, "conduction_spin_splitting_meV": 120}, "measured": ["Measured: band gap 2.34 eV (powder, diffuse reflectance)."], "ground_state": {"method": "r²SCAN+rVV10", "program": "dft", "energy_above_hull_meV_per_atom": 0, "magnetic_order": "none"}, "notes_on_the_results": {"notes": ["Without the coupling, neither edge is a threefold level that lies clear of the other bands, so no split-off energy is given.", "Spins at the valence edge: the band's two branches lie within 1 meV of each other. Near the zone-boundary point k = (0.5, 0, 0) they part by 2αk, with a linear coefficient α of 0.06 eV Å roughly along [1 0 0] and next to nothing across it. The spins keep mostly to one axis, roughly along [0 0 1]. Their component along it makes up 92% of their squared length, with each direction of k weighted by its splitting squared. Rashba's pattern makes up 68% of the spins' squared length, with the same weights.", "Spins at the conduction edge: the band's two branches lie 122 meV apart. The edge lies 0.140 Å⁻¹ from the zone-boundary point k = (0.5, 0, −0.5), where time reversal makes them meet, and 79 meV lower than the band there. The mean of the two branches is lower at the edge too, and without the coupling the edge already lies 0.14 Å⁻¹ from that point. So it has been moved by something besides the splitting, and no linear coefficient describes it. Close to that point the band's branches part by 2αk, with α of 1.14 eV Å along [2 0 1], 0.48 along [1 0 −1], and 0.17 at right angles to both, which doesn't count as the edge's."]}, "run_times": {"this_property": ["r²SCAN single point (20 atoms, 24 k-points): 18 s on 4 vCPUs (AMD EPYC).", "r²SCAN single point (20 atoms, 80 k-points): 13 s on 16 vCPUs (AMD EPYC).", "r²SCAN single point with band energies, 3 runs (20 atoms, 24 k-points): from 12 s (bands at 20 k-points) to 23 s (bands at 74 k-points) on 16 vCPUs (AMD EPYC), summing to 51 s.", "r²SCAN+SOC single point with band energies (20 atoms, 24 k-points, with a search for the band edges over many further k-points): 2.0 min on 16 vCPUs (AMD EPYC).", "Together these used 50 vCPU-minutes."]}}